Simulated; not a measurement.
{"material": "amorphous Ge₄₉In₁₃Te₃₈", "family": "selector and phase-change alloys", "design": {"base": "Ge", "second": "Te", "second_percent": 38, "third": "In", "third_percent": 13, "fourth": null, "fourth_percent": 0}, "nominal_atomic_percent": {"Ge": 49.0, "In": 13.0, "Te": 38.0}, "method": "One cell of this glass, which learned potentials quenched from the melt and DFT then relaxed. One cell's values scatter about the glass's. The melts were cooled under a load, which was chosen to bring six trial glasses near their measured densities. So fast a quench leaves more disorder than a real glass has, and the composition may really crystallise or unmix. The cells were relaxed in r²SCAN+rVV10 at one k-point, without spin, first by VASP and then more tightly by our DFT code, which moved this cell's atoms by up to 0.33 Å. The density, the neighbours, the spectrum and HSE06's levels are our DFT code's, of the cells as it left them. The moduli, the formation energy and any dielectric constant are VASP's, of the cells as VASP had left them. A cell counts as relaxed if no force is over 0.15 eV/Å. A learned potential proposes how the ions follow a strain or a field, and directions in which it slides are pinned. That can leave one cell's modulus a fifth too high. The moduli are Voigt's averages, an upper bound. Neighbours are counted within 0.4 Å of the sum of their covalent radii but not across four-membered rings, and their means are over the atoms. The mean bond length averages each kind of bond's median. The formation energy is from the elements' crystals and molecules, whose runs had their own cutoff and k-meshes, with no correction. The electrons' responses are plain r²SCAN's. The spectrum is our DFT code's, of independent electrons on a 2×2×2 mesh, with the empty bands raised by HSE06's shift. Tauc's line is fitted where α is 100,000 to 400,000 per cm. The index is at 1550 nm, from that spectrum alone. The index leaves out the defects' absorption, below the Tauc gap or under 0.25 eV in r²SCAN. A nearly gapless cell's index can be a fifth from the others'. In plain r²SCAN this cell's gap is 0.46 eV at Γ, but 0.17 eV on the spectrum's mesh, so a gap at Γ overstates its band gap.", "check_against_measurements": {"summary": "Against measurements on chalcogenide films and glasses, this method's mean error, and its root-mean-square error in a change, were: density 3% low and 4% (32 cases, and 1 with no value); Young's modulus 14% low and 20% (32 cases); index 7% high and 11% (18 cases); dielectric constant κ 4% high and 24% (8 cases, and 2 with no value); Tauc gap 22% low and 29% (27 cases). Over amorphous materials of all sorts, they were 1% high and 2% for 50 bond lengths, and 1% high and 13% for 53 coordination numbers. Between like materials the Tauc gap did no better than predicting no change. There were too few cases to judge dielectric constant κ. No formation energy or thermal conductivity was compared. The check didn't have our DFT code's relaxation, spectra and levels, so the errors with those are untested.", "properties": {"density": {"bar": "met", "least_change_taken_as_resolved": "10%"}, "Young's modulus": {"bar": "missed, with an error in a change of 20%, against a bar of 13% and 44% for predicting no change", "least_change_taken_as_resolved": "22%"}, "refractive index": {"bar": "missed, with an error in a change of 11%, against a bar of 3.5% and 22% for predicting no change", "least_change_taken_as_resolved": "13%"}, "mean bond length": {"bar": "missed, with an error in a change of 2.7% among films, against a bar of 2% and 22% for predicting no change", "least_change_taken_as_resolved": "4%"}, "mean coordination number": {"bar": "missed, with an error in a change of 13% (15% among films), against a bar of 10% and 69% for predicting no change", "least_change_taken_as_resolved": "17%"}}, "failed": {"Tauc gap, between like materials": "an error in a change of 29%, against a bar of 9% and 24% for predicting no change"}}, "atoms_in_the_cell": {"Ge": 50, "In": 14, "Te": 39}, "density_g_per_cm3": 5.718, "youngs_modulus_gpa": null, "mean_coordination": 3.379, "mean_bond_length_angstrom": 2.684, "formation_energy_ev_per_atom": 0.001, "refractive_index": 4.782, "tauc_gap_ev": 0.422, "bulk_modulus_gpa": null, "shear_modulus_gpa": null, "hse06_gap_between_levels_at_gamma_ev": 0.649, "failures": ["It gave no response to a field. As VASP had left it, its gap in r²SCAN is under 0.25 eV on the spectrum's finer mesh, which is too narrow for a finite field, and its response is left out."], "structure_from_the_learned_potential": {"cubic_cell_side_angstrom": 14.397, "positions_angstrom": {"Ge": [[12.857, 4.617, 4.392], [7.754, 9.391, 0.897], [10.99, 1.568, 5.616], [8.099, 10.298, 9.462], [12.876, 2.511, 8.592], [10.541, 8.672, 11.751], [0.32, 5.557, 3.06], [4.434, 4.925, 2.628], [1.764, 3.08, 14.297], [6.708, 7.311, 0.038], [6.393, 4.566, 4.17], [4.095, 12.217, 4.548], [1.114, 8.971, 14.063], [9.937, 8.419, 1.662], [10.366, 5.493, 13.741], [2.812, 13.236, 10.577], [8.719, 10.249, 5.769], [4.515, 7.015, 1.219], [0.007, 4.934, 0.61], [7.057, 8.605, 5.056], [0.788, 0.111, 11.145], [5.358, 4.257, 6.394], [11.713, 6.077, 5.998], [5.289, 1.834, 11.55], [12.033, 4.084, 0.507], [13.701, 7.236, 14.087], [6.339, 9.653, 2.948], [11.228, 0.482, 2.143], [8.026, 6.382, 4.603], [2.619, 5.659, 4.119], [11.251, 1.817, 0.079], [11.264, 7.835, 13.974], [7.497, 11.254, 13.494], [7.411, 2.246, 3.928], [9.892, 2.189, 3.469], [0.807, 2.52, 11.899], [5.839, 13.585, 1.154], [5.678, 1.476, 2.306], [3.939, 9.031, 2.625], [11.05, 4.284, 2.773], [2.953, 12.503, 12.971], [6.995, 0.784, 5.92], [8.213, 9.486, 11.792], [12.191, 12.535, 2.867], [3.424, 2.715, 2.083], [11.534, 11.201, 8.347], [9.453, 6.182, 2.647], [8.244, 5.474, 0.637], [10.448, 12.315, 13.426], [0.552, 13.434, 7.104]], "In": [[4.093, 8.904, 11.278], [14.349, 13.405, 13.382], [14.331, 8.589, 9.82], [11.229, 6.619, 10.198], [2.313, 1.127, 7.444], [3.591, 5.192, 9.713], [5.166, 8.348, 6.915], [8.539, 12.966, 6.427], [12.486, 8.489, 5.273], [6.537, 12.902, 11.204], [8.693, 1.566, 14.012], [1.611, 0.795, 3.392], [1.666, 10.394, 1.938], [12.576, 3.059, 11.26]], "Te": [[4.675, 4.314, 12.111], [13.967, 8.054, 2.883], [5.556, 10.501, 8.809], [13.409, 14.095, 9.212], [6.02, 5.991, 8.279], [2.265, 11.829, 8.442], [4.451, 0.422, 5.277], [0.112, 1.208, 0.856], [4.819, 10.572, 13.585], [10.595, 10.108, 3.776], [12.973, 5.616, 8.185], [1.499, 3.329, 9.455], [2.683, 4.14, 6.28], [2.632, 7.715, 9.017], [0.266, 12.055, 3.863], [4.562, 0.392, 9.404], [3.32, 12.985, 2.027], [6.708, 2.543, 7.825], [9.839, 8.967, 7.873], [13.553, 2.275, 5.343], [9.926, 4.399, 11.392], [13.885, 9.898, 7.251], [13.875, 6.322, 11.589], [12.762, 11.425, 0.269], [6.655, 3.298, 0.463], [6.699, 7.308, 11.753], [11.59, 0.255, 12.379], [11.286, 13.362, 5.656], [7.831, 1.266, 11.344], [9.324, 5.166, 6.508], [12.109, 10.586, 10.96], [10.301, 2.059, 8.102], [6.654, 12.167, 3.66], [1.365, 10.24, 11.781], [9.174, 13.48, 1.191], [2.844, 6.946, 13.588], [4.16, 0.533, 13.536], [9.019, 12.746, 9.277], [2.953, 8.182, 5.001]]}}, "structure_relaxed_by_dft": {"cubic_cell_side_angstrom": 14.368, "positions_angstrom": {"Ge": [[12.777, 4.609, 4.225], [7.955, 9.317, 0.974], [10.846, 1.6, 5.631], [8.096, 10.302, 9.56], [12.888, 2.569, 8.503], [10.583, 8.524, 11.618], [0.28, 5.564, 2.947], [4.408, 4.924, 2.572], [1.818, 3.141, 14.212], [6.758, 7.343, 0.057], [6.408, 4.634, 4.069], [3.942, 12.163, 4.537], [1.063, 8.917, 13.975], [10.355, 8.599, 1.616], [10.332, 5.381, 13.52], [2.847, 13.211, 10.482], [8.521, 10.294, 5.987], [4.528, 6.992, 1.147], [14.337, 4.896, 0.517], [6.969, 8.61, 5.062], [0.849, 0.129, 11.14], [5.437, 4.33, 6.337], [11.717, 6.113, 5.844], [5.279, 1.822, 11.536], [11.97, 4.052, 0.438], [13.657, 7.146, 13.845], [6.362, 9.625, 2.899], [11.217, 0.409, 2.275], [8.063, 6.455, 4.448], [2.574, 5.663, 4.055], [11.265, 1.717, 0.164], [11.237, 7.65, 13.792], [7.65, 11.11, 13.565], [7.329, 2.293, 3.757], [9.812, 2.212, 3.412], [0.77, 2.524, 11.941], [5.729, 13.489, 1.238], [5.356, 1.293, 2.551], [3.947, 9.014, 2.523], [10.93, 4.316, 2.674], [3.005, 12.487, 12.921], [7.057, 0.811, 5.816], [8.301, 9.421, 11.826], [12.18, 12.427, 3.195], [3.231, 2.737, 2.125], [11.441, 11.022, 8.291], [9.558, 6.364, 2.504], [8.318, 5.519, 0.555], [10.436, 12.132, 13.62], [0.548, 13.554, 6.997]], "In": [[4.144, 8.966, 11.328], [14.184, 13.454, 13.344], [14.311, 8.627, 9.828], [11.305, 6.467, 10.066], [2.265, 1.288, 7.514], [3.693, 5.196, 9.663], [5.067, 8.313, 6.937], [8.503, 12.975, 6.613], [12.381, 8.579, 5.224], [6.475, 12.846, 11.351], [8.661, 1.589, 14.143], [1.479, 0.696, 3.56], [1.543, 10.219, 1.985], [12.483, 2.869, 11.173]], "Te": [[4.768, 4.303, 12.081], [13.797, 8.045, 2.791], [5.583, 10.478, 8.854], [13.438, 14.101, 9.206], [6.142, 6.013, 8.253], [2.345, 11.963, 8.223], [4.445, 0.438, 5.195], [0.149, 1.246, 0.86], [4.908, 10.607, 13.631], [10.379, 10.225, 4.098], [13.038, 5.601, 7.989], [1.516, 3.39, 9.481], [2.77, 4.219, 6.27], [2.73, 7.752, 9.002], [0.345, 11.761, 4.089], [4.604, 0.439, 9.346], [3.159, 12.88, 1.973], [6.715, 2.546, 7.749], [9.622, 8.854, 7.95], [13.403, 2.291, 5.244], [9.839, 4.308, 11.179], [13.878, 9.83, 7.255], [14.007, 6.24, 11.37], [12.875, 11.4, 0.406], [6.753, 3.438, 0.617], [6.699, 7.329, 11.757], [11.434, 0.137, 12.391], [11.267, 13.377, 5.821], [7.802, 1.234, 11.462], [9.343, 5.22, 6.355], [12.093, 10.501, 10.89], [10.28, 2.082, 8.139], [6.545, 12.124, 3.671], [1.357, 10.279, 11.737], [9.173, 13.39, 1.323], [2.872, 6.952, 13.47], [4.056, 0.609, 13.5], [9.053, 12.728, 9.429], [2.88, 8.184, 4.909]]}}, "structure_as_vasp_had_left_it": {"cubic_cell_side_angstrom": 14.389, "positions_angstrom": {"Ge": [[12.804, 4.625, 4.279], [7.95, 9.303, 0.969], [10.901, 1.582, 5.672], [8.085, 10.31, 9.571], [12.892, 2.635, 8.527], [10.569, 8.551, 11.679], [0.279, 5.582, 2.98], [4.413, 4.926, 2.595], [1.838, 3.172, 14.251], [6.75, 7.32, 0.066], [6.421, 4.628, 4.098], [3.987, 12.199, 4.539], [1.051, 8.941, 13.997], [10.328, 8.561, 1.651], [10.316, 5.37, 13.576], [2.832, 13.244, 10.49], [8.549, 10.3, 5.986], [4.522, 6.993, 1.155], [14.361, 4.914, 0.549], [6.979, 8.63, 5.073], [0.85, 0.17, 11.139], [5.422, 4.325, 6.351], [11.724, 6.144, 5.878], [5.286, 1.829, 11.525], [11.992, 4.072, 0.468], [13.659, 7.164, 13.906], [6.385, 9.654, 2.908], [11.231, 0.379, 2.295], [8.063, 6.453, 4.502], [2.578, 5.673, 4.076], [11.37, 1.709, 0.197], [11.226, 7.645, 13.847], [7.634, 11.12, 13.596], [7.384, 2.286, 3.828], [9.859, 2.195, 3.459], [0.785, 2.559, 11.971], [5.782, 13.54, 1.144], [5.563, 1.43, 2.327], [3.978, 9.033, 2.523], [10.964, 4.3, 2.717], [2.958, 12.484, 12.917], [7.033, 0.808, 5.846], [8.276, 9.433, 11.848], [12.241, 12.43, 3.16], [3.301, 2.71, 2.119], [11.432, 11.055, 8.321], [9.547, 6.321, 2.549], [8.29, 5.475, 0.606], [10.47, 12.15, 13.602], [0.484, 13.538, 7.018]], "In": [[4.128, 8.955, 11.342], [14.244, 13.472, 13.356], [14.294, 8.598, 9.797], [11.304, 6.479, 10.144], [2.313, 1.195, 7.436], [3.623, 5.187, 9.609], [5.058, 8.333, 6.937], [8.53, 12.991, 6.589], [12.401, 8.608, 5.216], [6.46, 12.863, 11.369], [8.738, 1.594, 14.131], [1.52, 0.727, 3.573], [1.62, 10.299, 1.948], [12.512, 2.909, 11.219]], "Te": [[4.712, 4.312, 12.042], [13.863, 8.074, 2.806], [5.56, 10.487, 8.878], [13.433, 14.174, 9.224], [6.117, 6.021, 8.259], [2.299, 11.965, 8.259], [4.445, 0.449, 5.241], [0.154, 1.264, 0.863], [4.89, 10.618, 13.641], [10.398, 10.262, 4.079], [13.052, 5.674, 8.036], [1.498, 3.315, 9.456], [2.756, 4.214, 6.28], [2.697, 7.769, 8.986], [0.389, 11.802, 4.068], [4.619, 0.417, 9.351], [3.219, 12.962, 1.983], [6.718, 2.557, 7.775], [9.637, 8.864, 7.968], [13.461, 2.314, 5.32], [9.831, 4.294, 11.222], [13.882, 9.895, 7.242], [14.022, 6.237, 11.43], [12.904, 11.415, 0.398], [6.669, 3.391, 0.452], [6.696, 7.313, 11.781], [11.468, 0.158, 12.411], [11.306, 13.376, 5.822], [7.812, 1.234, 11.441], [9.357, 5.218, 6.405], [12.112, 10.494, 10.916], [10.28, 2.079, 8.166], [6.589, 12.172, 3.654], [1.343, 10.266, 11.729], [9.21, 13.383, 1.301], [2.857, 6.954, 13.502], [4.057, 0.595, 13.486], [9.042, 12.742, 9.432], [2.882, 8.211, 4.904]]}}, "notes_on_the_results": {"why_null": "Values of youngs_modulus_gpa, bulk_modulus_gpa and shear_modulus_gpa that aren't known to be sound are left out."}, "run_times": ["melt and quench on a learned NEP in LAMMPS, and an anneal on PET-MAD-S 1.6, 6 runs (97 to 103 atoms): 997 to 1,131 s each on 4 vCPUs (AMD EPYC).", "r²SCAN+rVV10 relaxation in our DFT code, 6 runs (97 to 103 atoms): 56 to 225 s each on 8 vCPUs (AMD EPYC).", "r²SCAN optical spectrum and HSE06 levels in our DFT code, 6 runs (97 to 103 atoms): 98 to 225 s each on 16 vCPUs (AMD EPYC, Intel Xeon)."]}